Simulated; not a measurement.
{"formula": "Ba2CoSbO6", "space_group": "C2/m", "property": "band gap and magnetic moments under pressure", "method": {"name": "r²SCAN+U (U = 2.3 eV on Co), from cells of slightly less and more volume with the shape and atoms relaxed, at 0 K", "program": "dft", "known_error": "In our tests of r²SCAN on nine mostly stiff crystals without moments, the gap's dE/d ln V was on average 1.0 eV from the measured one and its dE/dP 7 meV per GPa, though a soft crystal's error per GPa can be many times that, and those tests say nothing of a magnet's slopes."}, "notes": ["The slopes leave out spin–orbit coupling, which can change them.", "The remaining notes are on the crystal's structure and ground state.", "In our tests on oxides, the gap in r²SCAN with a U missed measured ones by 0.5 eV on average, and was about as often too wide as too narrow.", "r²SCAN+U can choose the wrong magnetic order, or give one to a crystal that really has none."], "structure": {"cell": {"a": 9.926, "b": 5.833, "c": 10.168, "beta": 110.03}, "sites": [["Ba", "4i", 0.1295, 0, 0.396], ["Ba", "4i", 0.2921, 0, 0.8597], ["Co", "2a", 0, 0, 0], ["Co", "2d", 0, 0.5, 0.5], ["Sb", "4i", 0.4038, 0, 0.2288], ["O", "4i", 0.1916, 0, 0.1287], ["O", "4i", 0.3956, 0, 0.6302], ["O", "8j", 0.0584, 0.2552, 0.8845], ["O", "8j", 0.1207, 0.278, 0.6285]], "relaxed_in": "r²SCAN+U (U = 2.3 eV on Co)", "starting_structure": "a guess, made by putting other elements into another crystal's structure, and relaxing or resizing it with learned potentials"}, "values": {"gap_slope_with_pressure_meV_per_GPa": 13.9, "gap_slope_with_log_volume_eV": -1.65, "least_direct_gap_slope_with_log_volume_eV": -1.66, "log_moment_slope_with_log_volume": 0.02, "hydrostatic_bulk_modulus_GPa": 118}, "ground_state": {"method": "r²SCAN+U", "program": "dft", "energy_above_hull_meV_per_atom": 0, "band_gap_eV": 1.36, "band_gap_with_spin_orbit_eV": 1.35, "magnetic_order": "antiferromagnetic"}, "notes_on_the_results": {"notes": ["With 2% less and more volume (steps of 0.02 in ln V), and the shape and atoms relaxed, in the same magnetic order, the pressure changes by +2.50 and −2.23 GPa, which is a bulk modulus of 118 GPa. Each 1% of volume changes a by 0.30%, b by 0.42% and c by 0.33%, and the angles too.", "The r²SCAN+U gap changes by +34 meV when squeezed and by −32 meV when stretched, so dE/d ln V is −1.65 eV and dE/dP is 13.9 meV per GPa.", "The gap stays direct, so the least direct gap has nearly the same slope.", "The integral of the spin density's size, which is 0.20 μB per atom, changes by −0.04% when squeezed and by +0.05% when stretched, so d ln m/d ln V is 0.02.", "The remaining notes are on the crystal's structure and ground state.", "In r²SCAN+U, a start with 1 of a cell's 2 Co atoms switched from high to low spin, beside the 1 that is at low spin in the ground state too, relaxes to about 500 meV per switched Co above the ground state.", "In r²SCAN+U, the closest state found with a higher spin on some of its Co lies 727 meV per such Co above the ground state. The balance between spin states depends strongly on the U, so the real crystal may be in another.", "Its competing phases had fewer starts in their searches, so one with Co may have a lower state too, which would raise the energy above the hull."]}, "run_times": {"this_property": ["r²SCAN+U relaxation in a fixed cell, 7 runs (40 atoms, 80 k-points, spin-polarised): from 2.0 min to 6.1 min (both of those: 6 steps) on 16 vCPUs (Intel Xeon), summing to 32 min.", "r²SCAN+U single point with band energies, 3 runs (40 atoms, 80 k-points, spin-polarised): from 1.8 min (bands at 27 k-points) to 3.0 min (bands at 37 k-points) on 16 vCPUs (Intel Xeon), summing to 7.0 min.", "Together these used 10 vCPU-hours."]}}